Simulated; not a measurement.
{"reaction": "[GaCl2(NEtMe)]2 → 2 GaCl2(NEtMe)", "what": "Splitting the dimer of dichloro(ethylmethylamido)gallium, in the gas", "ligands": {"NEtMe": "ethylmethylamido"}, "about": "Each species is calculated as one uncharged molecule in vacuum, in its lowest form found, whatever its form in a real solid, liquid or vapour. Molecules are chosen to fill series, and some have never been made.", "series": ["Splitting the dimer of MCl2(NEtMe), in the gas", "Splitting the dimer of Ga(NEtMe)Z2, in the gas", "Splitting the dimer of GaCl2Z, in the gas"], "method": {"program": "The DFT code, in Gaussian basis sets, with all electrons and scalar relativity (X2C).", "structures": "Shapes, conformers and spins were searched with the learned potential OrbMol-v2. The lowest few of each spin were then relaxed in PBE0-D3(BJ), which also gave the harmonic vibrations. That used x2c-TZVPPall on C and H, and the energies' basis on other atoms.", "energies": "Single points on those structures, each with a search for lower electronic states, in x2c-TZVPPall (quadruple zeta from K on) with added diffuse functions, and with no counterpoise correction. Open shells are unrestricted, and so is a singlet where that lowers it. Each species has the spin that is lowest in ωB97M-V, which is the main method. ωB97M(2) is a double hybrid.", "CCSD(T)": "On restricted Hartree–Fock orbitals, in x2c-TZVPPall, plus MP2's change on going to x2c-QZVPPall with added diffuse functions. Hf to Hg instead have cc-pwCVTZ-PP and cc-pwCVQZ-PP, with core potentials. The valence is correlated, with any shells just under it, and the rest is frozen. It isn't extrapolated to a complete basis.", "thermal_terms": "An ideal gas at 1 bar, of rigid rotors with PBE0-D3(BJ)'s unscaled harmonic vibrations. The entropy of modes under about 100 cm⁻¹ is damped by Grimme's formula. Only one conformer counts, so entropies and free energies of floppy molecules are rough. All the methods share these terms, and the spin–orbit shift.", "charges_and_bond_orders": "Intrinsic charges and spin populations come from the DFT code's own form of intrinsic atomic orbitals, and bond orders are Wiberg–Mayer indices in similar orbitals.", "spin_orbit_coupling": "Only degenerate radicals' first-order lowering is counted, from their PBE0 orbitals, or for a free atom from the DFT code's built-in PBE atom."}, "check_against_measurements": "This reaction counts as unchecked, as the check had too few cases like it. On 20 measured enthalpies of splitting dimers (halides of Li, Na, K, Al, Ga, In, Sn and Fe, and Al2Me6), ωB97M-V is off by a mean of 5 kJ/mol (3.1%), and passes the marks that were set beforehand.", "check_of_the_search": "Of 139 random reactions that were searched again, with 2.5 times the effort and other random starts, 0 of 263 species and 2 of 32 saddles came out over 4 kJ/mol lower. The largest fall in a barrier was 41 kJ/mol (13%). The reaction enthalpies moved by a mean of 0.1 kJ/mol (0.04%). That leaves out 1 whose repeat hadn't ended.", "products_less_reactants": {"enthalpy_at_298_K_kJ_per_mol": {"ωB97M-V": 244.0, "PBE0-D3(BJ)": 236.2, "r²SCAN-D4": 237.0, "ωB97M(2)": 247.5, "CCSD(T)": 249.6}, "agreement": "The 5 values agree on its sign. They span 13 kJ/mol, or 5% of ωB97M-V's.", "its_parts_kJ_per_mol": {"ωB97M-V electronic energy": 252.4, "spin–orbit shift": 0.0, "PBE0-D3(BJ) zero-point energy": -10.7, "heating to 298 K": 2.2}, "PBE0-D3(BJ)_entropy_at_298_K_J_per_mol_K": 242, "ωB97M-V_Gibbs_energy_at_1_bar_kJ_per_mol": {"298 K": 172, "500 K": 124, "700 K": 77}, "D3(BJ)_dispersion's_part_of_PBE0's_value_kJ_per_mol": 46.1}, "ceilings_on_the_rate": {"method": "A rough ceiling, as no path was searched: the equilibrium constant, times the rate at which the two products would rejoin if every collision of hard spheres 5 Å across did so, and at most kT/h. A barrier to rejoining, a change of spin or the need to line up makes the real rate lower, perhaps by powers of ten. It's the forward rate alone, in the high-pressure limit, so a small molecule at a reactor's pressure can be far slower, and a surface far faster. The rates aren't checked against measurements, and an error of 10 kJ/mol changes one 8-fold at 300 °C. The methods share their entropies, whose error can be tenfold too, and isn't in the spread.", "200 °C": {"log10_of_the_rate_per_s": {"ωB97M-V": -5.1, "PBE0-D3(BJ)": -4.2, "r²SCAN-D4": -4.3, "ωB97M(2)": -5.5, "CCSD(T)": -5.7}, "spread_across_methods_in_powers_of_ten": 1.5, "in_ωB97M-V": {"set_by": "the products' parting", "ΔH_kJ_per_mol": 242, "log10_of_the_prefactor_of_exp(−ΔH/RT)_per_s": 21.6}}, "300 °C": {"log10_of_the_rate_per_s": {"ωB97M-V": -0.5, "PBE0-D3(BJ)": 0.2, "r²SCAN-D4": 0.1, "ωB97M(2)": -0.8, "CCSD(T)": -1.0}, "spread_across_methods_in_powers_of_ten": 1.2, "in_ωB97M-V": {"set_by": "the products' parting", "ΔH_kJ_per_mol": 240, "log10_of_the_prefactor_of_exp(−ΔH/RT)_per_s": 21.4}}, "400 °C": {"log10_of_the_rate_per_s": {"ωB97M-V": 2.7, "PBE0-D3(BJ)": 3.3, "r²SCAN-D4": 3.3, "ωB97M(2)": 2.4, "CCSD(T)": 2.3}, "spread_across_methods_in_powers_of_ten": 1.0, "in_ωB97M-V": {"set_by": "the products' parting", "ΔH_kJ_per_mol": 238, "log10_of_the_prefactor_of_exp(−ΔH/RT)_per_s": 21.2}}}, "species": [{"species": "[GaCl2(NEtMe)]2", "name": "dichloro(ethylmethylamido)gallium dimer", "formula": "C6H16Cl4Ga2N2", "spin": "singlet", "starts_relaxed": {"by the learned potential": 64, "by DFT, until clearly higher": 3}, "in_PBE0-D3(BJ)": {"bonds_to_the_centre": [{"ligand": "Cl", "count": 4, "distances_Å": {"Ga–Cl": 2.146}, "bond_order": 0.91, "relaxed_force_constant_N_per_m": 226, "ligand's_intrinsic_charge_e": -0.33}, {"ligand": "NEtMe", "count": 2, "binds": "bridging", "distances_Å": {"Ga–N": [1.992, 1.994]}, "sum_of_those_bonds'_orders": 1.11, "ligand's_intrinsic_charge_e": -0.12}], "angles_degrees": {"Cl–Ga–Cl": [117], "Cl–Ga–N": [111, 112, 113], "N–Ga–N": [89]}, "distance_between_the_centres_Å": 2.812, "bond_order_between_the_centres": 0.05, "centre's_charge_e": {"intrinsic": 0.8, "Bader": 1.66}, "dipole_moment_D": 1.18, "highest_filled_level_eV": -8.26, "orbital_gap_eV": 7.49, "zero_point_energy_kJ_per_mol": 606.0, "entropy_at_298_K_J_per_mol_K": 618, "strongest_harmonic_infrared_bands_[cm⁻¹,km/mol]": [[380, 80], [432, 138], [610, 110], [875, 86], [1178, 66]], "atoms_Å": "Ga 0.000 0.000 0.000; Cl 0.727 -0.303 -1.997; Cl -2.112 -0.219 0.309; C 2.899 -2.733 1.682; C 1.908 -2.116 0.717; N 1.089 -1.037 1.310; C 0.266 -1.537 2.423; H 3.557 -1.975 2.112; H 2.410 -3.270 2.496; H 3.527 -3.446 1.147; H 1.230 -2.883 0.328; H 2.437 -1.696 -0.138; H -0.418 -0.763 2.770; H -0.333 -2.388 2.091; H 0.885 -1.839 3.268; Ga 2.093 0.620 1.772; Cl 3.982 0.709 0.755; Cl 2.109 1.011 3.882; C 0.210 3.271 -1.078; C 1.261 2.648 -0.183; N 0.717 1.680 0.794; C -0.228 2.326 1.720; H -0.360 2.506 -1.610; H -0.486 3.903 -0.528; H 0.699 3.895 -1.828; H 1.796 3.427 0.372; H 2.000 2.125 -0.789; H -0.528 1.632 2.504; H 0.247 3.186 2.198; H -1.128 2.653 1.201"}}, {"species": "GaCl2(NEtMe)", "name": "dichloro(ethylmethylamido)gallium", "formula": "C3H8Cl2GaN", "spin": "singlet", "starts_relaxed": {"by the learned potential": 32, "by DFT, until clearly higher": 2}, "in_PBE0-D3(BJ)": {"bonds_to_the_centre": [{"ligand": "Cl", "count": 2, "distances_Å": {"Ga–Cl": 2.12}, "bond_order": 0.97, "relaxed_force_constant_N_per_m": 251, "ligand's_intrinsic_charge_e": -0.31}, {"ligand": "NEtMe", "count": 1, "distances_Å": {"Ga–N": 1.786}, "bond_order": 1.0, "relaxed_force_constant_N_per_m": 414, "ligand's_intrinsic_charge_e": -0.24}], "angles_degrees": {"Cl–Ga–Cl": [119], "Cl–Ga–N": [121]}, "centre's_charge_e": {"intrinsic": 0.85, "Bader": 1.62}, "dipole_moment_D": 2.83, "highest_filled_level_eV": -6.89, "orbital_gap_eV": 5.74, "zero_point_energy_kJ_per_mol": 297.6, "entropy_at_298_K_J_per_mol_K": 430, "strongest_harmonic_infrared_bands_[cm⁻¹,km/mol]": [[448, 91], [1042, 88], [1234, 70], [3002, 130], [3128, 62]], "atoms_Å": "Ga 0.000 0.000 0.000; Cl -0.678 -1.130 1.660; Cl -1.356 1.329 -0.942; C 2.937 -2.293 -0.799; C 2.626 -1.065 0.041; N 1.685 -0.150 -0.574; C 2.181 0.591 -1.710; H 2.030 -2.872 -0.982; H 3.653 -2.935 -0.282; H 3.370 -2.025 -1.764; H 2.225 -1.382 1.007; H 3.556 -0.519 0.254; H 2.439 -0.061 -2.551; H 3.079 1.160 -1.437; H 1.430 1.299 -2.061"}}], "notes_on_the_results": {"remarks": ["The dimer is bridged by 2 NEtMe."]}, "run_times": ["search over shapes, conformers and spins, with the learned potential OrbMol-v2, 2 runs (15 to 30 atoms): 74 to 608 s each on 4 vCPUs (AMD EPYC).", "PBE0-D3(BJ) relaxations and vibrations, in the DFT code (30 atoms): 899 s on 16 vCPUs (AMD EPYC).", "single points in four functionals, with PBE0's charges and bond orders, in the DFT code (30 atoms): 226 s on 16 vCPUs (AMD EPYC).", "PBE0-D3(BJ) relaxations and vibrations, in the DFT code (15 atoms): 169 s on 8 vCPUs (AMD EPYC).", "single points in four functionals, with PBE0's charges and bond orders, in the DFT code (15 atoms): 94 s on 8 vCPUs (AMD EPYC).", "CCSD(T) in a triple-zeta basis, and MP2 in a quadruple-zeta one, in the DFT code (30 atoms): 80 s on one H200.", "CCSD(T) in a triple-zeta basis, and MP2 in a quadruple-zeta one, in the DFT code (15 atoms): 230 s on 16 vCPUs (AMD EPYC)."]}